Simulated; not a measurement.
{"material": "amorphous Zr₂Al₂O₇", "defect": "C in place of Al", "method": "These results are calculated by density functional theory, in the hybrid HSE06 unless a key names another functional. The film is modelled by 6 periodic cells, with no surface, which were chosen from 8 for a low energy and a wide gap. First the learned potential PET-MAD-S 1.6 quenched them from the melt at about 60 K/ps, with springs to keep hot anions from pairing. r²SCAN then aged each by keeping whichever of over 100 local disturbances lowered it, and r²SCAN+rVV10 relaxed it to zero stress. Plain r²SCAN then relaxed its atoms once more. Each site is a random Al atom of a cell. The film only relaxes about the defect, and isn't melted or annealed with it, so an impurity that was there during growth may be bonded otherwise. Our plane-wave PAW DFT code relaxed each charge at fixed volume and spin, first in r²SCAN (500 eV) from distorted starts and from the neighbouring charges' structures, and then in HSE06 (450 eV) from the best of those, at Γ. Spin–orbit coupling and zero-point motion are left out. Charged cells have Kumagai and Oba's correction, and vertical levels that of Gake et al., both in our own code, with the film's dielectric constants from perturbation theory in r²SCAN, at Γ in one to three of its cells.", "known_error": "In our tests, mostly on vacancies, H and main-group guests in oxides and nitrides, a site's thermodynamic level in HSE06 moved by 0.05 eV in VASP at the same structures (root mean square), by 0.2 in a cell four times as large, and by 0.2 with 60% more starts, which moved a mean of six sites by 0.1. Most hardly moved, and a few by 1 eV or more. Those starts moved HSE06's vertical levels by 0.4 eV, and formation energies in both HSE06 and r²SCAN by 0.2, apart from two sites in Si₃N₄. Where we compared them, HSE06's gaps of such cells lay from about 1.5 eV under measured ones (SiO₂ and AlN) to about 1 over (Nb₂O₅), so whether a level near an edge is in a real film's gap isn't settled.", "check_against_measurements": "In HSE06, eleven vertical levels in amorphous oxides were 0.9 eV from measured absorption, photoemission and detrapping energies (root mean square), which misses our bar of 0.6, though an absorption also has the attraction that these leave out. The error in a change was 1.2 eV, against 2.1 for predicting none. HSE06's thermodynamic levels in two silicate glasses failed against redox potentials in melts: under 80% of pairs were in order, and changes were worse than predicting none. A melt compensates each charge and these cells don't, and the errors follow the defect's charge, by about 1 eV for each unit.", "definitions": "A level is the Fermi level at which two relaxed charges are equal in energy, whatever barrier lies between them. A vertical level keeps the atoms of its first charge, and has no attraction between electron and hole. Each method's edges are its own highest filled and lowest empty levels of the same cell with nothing added. They can be tail states, and they and the film's own traps can lie on the miscoordinated atoms that a fast quench leaves. U is the level at which a charge gains an electron less that at which it loses one. It is given only at sites where every carrier is on or beside the defect, and the spin on the C changes in both steps with no bond between anions made or broken, so its mean needn't be the difference of the mean levels. A carrier counts as spread if under about half of it lies in a sphere of 15 atoms' volume. So small a cell can't hold a shallow, hydrogen-like state. A state with no unpaired electron is spin-restricted. Each method has its own state of each charge, which is the lowest that it found, except that one with a spread carrier has to be 0.7 eV lower to count, and one with a carrier trapped elsewhere 0.5 eV. Charges that weren't tried can be lower, as the film itself can trap further carriers. A bond is any contact within 0.45 Å of the covalent radii's sum that no third atom bridges at over 80°. Formation energies have the Fermi level at the method's own valence edge, and exchange atoms with graphite and fcc Al. They leave out what the glass itself gained, where undoing the defect shows a gain. If the C held all the change, its formal valence would be the charge plus 3. An atom's spin or share is that in its Voronoi cell.", "charges_tried": ["+1", "0", "−1"], "site": "5 of 6", "place_angstrom": [1.89, 7.08, 7.37], "bonds_of_the_Al_that_was_there_in_r2scan": "O at 1.82, O at 1.84, O at 1.84, O at 1.86, O at 1.99, O at 2.15 Å", "the_host_cells_atoms_by_number_of_bonds_in_r2scan": {"Al": {"4": 6, "5": 8, "6": 6}, "O": {"2": 1, "3": 45, "4": 22, "5": 2}, "Zr": {"5": 1, "6": 5, "7": 12, "8": 2}}, "structure_before_relaxing_made_from_the_r2scan_host": {"lattice_angstrom": [[10.869, -0.009, 0.049], [-0.009, 10.993, -0.006], [0.049, -0.006, 10.431]], "positions_angstrom": {"Al1": [4.54, 2.2, 2.85], "Al2": [7.23, 6.58, 1.4], "Al3": [8.77, 4.85, 7.53], "Al4": [7.01, 7.08, 8.87], "Al5": [2.07, 6.8, 0.19], "Al6": [7.71, 7.57, 6.02], "Al7": [2.4, 2.73, 5.15], "Al8": [10.61, 6.17, 1.85], "Al9": [3.78, 3.19, 8.09], "Al10": [0.81, 1.35, 6.95], "Al11": [2.2, 9.69, 9.17], "Al12": [6.32, 4.21, 2.94], "Al13": [0.9, 4.27, 7.18], "Al14": [6.48, 4.08, 9.86], "Al15": [10.73, 0.27, 9.33], "Al16": [2.63, 1.6, 0.32], "Al17": [9.0, 5.16, 4.29], "Al18": [6.86, 0.26, 3.56], "Al19": [4.09, 6.06, 8.89], "O20": [10.3, 10.08, 3.22], "O21": [1.22, 5.75, 6.29], "O22": [7.69, 0.36, 1.95], "O23": [5.91, 7.18, 5.48], "O24": [10.47, 1.78, 8.33], "O25": [1.42, 1.98, 3.73], "O26": [4.53, 3.98, 2.56], "O27": [4.63, 10.39, 7.67], "O28": [9.18, 8.86, 5.87], "O29": [0.25, 7.78, 7.9], "O30": [10.21, 2.39, 2.43], "O31": [8.55, 1.32, 4.14], "O32": [1.42, 8.1, 5.55], "O33": [4.32, 8.1, 2.23], "O34": [5.29, 10.44, 3.0], "O35": [7.63, 3.9, 8.44], "O36": [5.32, 7.36, 8.68], "O37": [1.88, 6.07, 2.02], "O38": [0.51, 9.73, 10.02], "O39": [10.82, 4.63, 1.04], "O40": [3.54, 6.63, 4.18], "O41": [6.42, 0.64, 5.35], "O42": [9.19, 2.91, 10.43], "O43": [3.74, 6.48, 6.97], "O44": [0.26, 7.19, 0.34], "O45": [8.87, 6.48, 2.0], "O46": [2.47, 8.55, 0.35], "O47": [7.41, 9.53, 4.18], "O48": [6.85, 8.86, 7.02], "O49": [2.08, 10.28, 2.38], "O50": [0.95, 1.31, 10.34], "O51": [6.52, 2.17, 9.91], "O52": [3.2, 10.86, 10.04], "O53": [3.78, 2.18, 9.52], "O54": [10.35, 4.6, 8.26], "O55": [3.42, 3.81, 6.41], "O56": [3.84, 1.22, 1.6], "O57": [3.95, 1.98, 4.45], "O58": [6.32, 2.14, 3.16], "O59": [8.75, 4.31, 5.85], "O60": [2.49, 1.23, 6.31], "O61": [0.74, 2.95, 6.05], "O62": [5.01, 1.94, 7.36], "O63": [8.09, 3.92, 3.42], "O64": [10.67, 5.2, 3.64], "O65": [2.02, 3.2, 0.94], "O66": [2.32, 4.39, 4.16], "O67": [6.96, 5.92, 10.2], "O68": [0.12, 7.64, 2.97], "O69": [9.61, 9.98, 8.11], "O70": [7.2, 0.06, 8.56], "O71": [9.12, 0.4, 10.19], "O72": [4.91, 4.48, 8.81], "O73": [3.83, 6.16, 0.27], "O74": [8.26, 1.65, 6.8], "O75": [1.89, 3.52, 8.45], "O76": [9.44, 9.06, 1.13], "O77": [2.25, 6.23, 8.94], "O78": [1.17, 10.76, 7.96], "O79": [8.04, 6.51, 7.5], "O80": [5.61, 10.26, 0.19], "O81": [6.89, 3.91, 1.23], "O82": [6.0, 4.2, 4.88], "O83": [10.73, 0.31, 5.83], "O84": [6.07, 6.02, 2.65], "O85": [2.76, 8.61, 7.89], "O86": [4.41, 9.47, 5.24], "O87": [7.09, 8.33, 1.95], "O88": [8.47, 6.82, 4.56], "O89": [7.97, 8.31, 9.63], "Zr90": [5.14, 0.71, 9.17], "Zr91": [10.55, 0.92, 3.88], "Zr92": [4.37, 0.57, 5.95], "Zr93": [3.9, 10.02, 1.46], "Zr94": [7.96, 10.5, 6.7], "Zr95": [8.28, 1.89, 8.83], "Zr96": [4.37, 5.26, 5.45], "Zr97": [0.68, 9.19, 1.63], "Zr98": [0.15, 9.37, 6.51], "Zr99": [9.99, 8.29, 9.5], "Zr100": [1.05, 3.66, 2.59], "Zr101": [7.61, 10.09, 0.36], "Zr102": [0.35, 3.29, 9.92], "Zr103": [8.88, 8.44, 3.13], "Zr104": [4.71, 8.46, 6.99], "Zr105": [7.42, 2.65, 5.23], "Zr106": [8.27, 2.4, 1.75], "Zr107": [3.98, 5.94, 2.19], "Zr108": [5.53, 8.5, 3.76], "Zr109": [1.43, 6.46, 4.34], "C110": [1.89, 7.08, 7.37]}}, "gap_in_hse06_ev": 4.98, "gap_in_r2scan_ev": 3.8, "levels": [{"charges": "+1/0", "above_valence_edge_in_hse06_ev": 3.69, "below_conduction_edge_in_hse06_ev": 1.28, "above_valence_edge_in_r2scan_ev": 2.75}, {"charges": "0/−1", "above_valence_edge_in_hse06_ev": 2.97, "below_conduction_edge_in_hse06_ev": 2.01, "above_valence_edge_in_r2scan_ev": 2.21}, {"charges": "+1/−1", "above_valence_edge_in_hse06_ev": 3.33, "below_conduction_edge_in_hse06_ev": 1.65, "above_valence_edge_in_r2scan_ev": 2.48}], "vertical_levels": [{"from_charge": "0", "to_charge": "+1", "above_valence_edge_in_hse06_ev": 1.43, "below_conduction_edge_in_hse06_ev": 3.55}], "u_by_charge_in_hse06_ev": {"0": -0.73}, "states_in_hse06": [{"charge": "+1", "unpaired_electrons": 0, "lowest_of_the_charges_tried_at_fermi_levels": "below 3.33 eV", "formation_energy_in_r2scan_ev": 5.32, "correction_included_in_hse06_ev": 0.06, "bonds_of_the_added_C": "O at 1.27, O at 1.27, O at 1.29 Å", "other_minima": [{"uncorrected_energy_over_this_in_hse06_ev": 0.07, "unpaired_electrons": 0}], "unpaired_electrons_tried_in_either_method": [0], "starts": {"HSE06": 2, "r²SCAN": 7}, "largest_force_ev_per_angstrom": 0.017, "relaxed_positions_of_atoms_that_moved_over_0.15_angstrom": {"Al19": [4.25, 6.05, 8.84], "O21": [1.17, 5.73, 6.14], "O23": [6.04, 7.31, 5.36], "O27": [4.48, 10.24, 7.66], "O28": [9.19, 8.86, 5.68], "O29": [0.54, 7.69, 8.0], "O32": [1.26, 8.31, 5.27], "O42": [9.22, 2.73, 10.45], "O43": [4.1, 6.32, 6.99], "O55": [3.31, 3.71, 6.46], "O60": [2.4, 1.09, 6.24], "O69": [9.62, 9.56, 8.02], "O70": [7.11, 0.11, 8.3], "O71": [9.08, 0.15, 10.0], "O73": [3.7, 6.08, 0.18], "O75": [1.92, 3.68, 8.55], "O77": [2.19, 6.45, 8.8], "O85": [2.59, 8.44, 7.93], "O89": [7.94, 8.25, 9.78], "Zr94": [7.88, 10.56, 6.47], "Zr96": [4.22, 5.09, 5.41], "Zr99": [9.92, 8.38, 9.61], "Zr104": [4.88, 8.33, 6.87], "C110": [1.77, 7.48, 8.19]}}, {"charge": "0", "unpaired_electrons": 1, "carriers": "on or beside the defect", "formation_energy_in_r2scan_ev": 8.06, "bonds_of_the_added_C": "O at 1.35, O at 1.36, O at 1.37 Å", "atoms_with_most_spin": [{"atom": "C110", "spin": 0.68}], "unpaired_electrons_tried_in_either_method": [1], "starts": {"HSE06": 1, "r²SCAN": 12}, "largest_force_ev_per_angstrom": 0.03, "relaxed_positions_of_atoms_that_moved_over_0.15_angstrom": {"O21": [1.02, 5.71, 6.07], "O23": [6.02, 7.3, 5.37], "O29": [0.56, 7.83, 8.04], "O32": [1.25, 8.33, 5.23], "O43": [4.1, 6.31, 6.98], "O75": [1.9, 3.71, 8.52], "O77": [2.26, 6.5, 8.87], "Zr96": [4.25, 5.11, 5.41], "Zr104": [4.8, 8.35, 6.9], "C110": [1.87, 7.44, 7.97]}}, {"charge": "−1", "unpaired_electrons": 0, "carriers": "on or beside the defect", "lowest_of_the_charges_tried_at_fermi_levels": "above 3.33 eV", "formation_energy_in_r2scan_ev": 10.28, "correction_included_in_hse06_ev": 0.13, "bonds_of_the_added_C": "O at 1.25, O at 1.31, Al at 1.99 Å", "unpaired_electrons_tried_in_either_method": [0, 2], "starts": {"HSE06": 1, "r²SCAN": 15}, "largest_force_ev_per_angstrom": 0.021, "relaxed_positions_of_atoms_that_moved_over_0.15_angstrom": {"Al11": [2.08, 9.77, 9.32], "Al19": [4.26, 6.06, 8.84], "O21": [1.2, 5.73, 6.08], "O23": [6.13, 7.36, 5.3], "O27": [4.59, 10.25, 7.66], "O29": [0.03, 7.79, 7.85], "O32": [1.12, 8.37, 5.05], "O36": [5.3, 7.51, 8.75], "O43": [4.34, 6.15, 6.96], "O46": [2.42, 8.61, 0.56], "O55": [3.32, 3.65, 6.48], "O60": [2.44, 1.06, 6.25], "O61": [0.8, 2.92, 6.19], "O66": [2.37, 4.23, 4.15], "O68": [0.06, 7.63, 2.82], "O73": [3.71, 6.06, 0.21], "O75": [1.96, 3.88, 8.59], "O77": [2.49, 6.9, 8.83], "O85": [2.75, 8.25, 7.1], "Zr96": [4.21, 5.0, 5.37], "Zr104": [4.92, 8.28, 6.78], "Zr108": [5.66, 8.55, 3.67], "C110": [2.41, 8.1, 8.29]}}]}